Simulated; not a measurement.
{"formula": "Ti10Sb7", "space_group": "P-31m", "property": "relaxed structure and formation energy", "method": {"name": "r²SCAN", "program": "dft", "known_error": "On compounds other than oxides and halides in our tests, it missed measured formation enthalpies by 0.06 eV per atom and volumes by 1.6% on average. Its competing phases and elements may have used any of our builds. Put on one zero, their energies agreed within 0.13 meV per atom in nine of ten, but about one magnetic run in fifty ended in another state."}, "notes": ["A learned potential took the relaxation's first steps, and DFT finished it. No distortion of lower symmetry was looked for, except any that an order of spins or orbitals brings, so the crystal may be unstable against one.", "The values with spin–orbit coupling rest on a further run, with no atom moved. All the others leave it out.", "The hull is built from a list of measured and predicted phases of these elements, in the same method. Most of those were relaxed by a learned potential and then loosely by DFT, which in a few left the potential's cell as it was.", "In our tests the cohesive energies of 22 transition metals missed by 0.4 eV per atom on average, and a compound carries its elements' errors in proportion.", "The states at the Fermi level are averaged over about 0.1 eV.", "A label such as Ti1 counts that element's sites, in the structure's order.", "The formation energy is relative to ω-Ti (lower in r²SCAN than its usual form) and rhombohedral Sb.", "Our list of phases has no other structure of this formula, so none was compared."], "structure": {"cell": {"a": 8.179, "c": 5.547}, "sites": [["Ti", "2c", "1/3", "2/3", 0], ["Ti", "2d", "1/3", "2/3", 0.5], ["Ti", "6k", 0.2684, 0, 0.273], ["Sb", "1a", 0, 0, 0], ["Sb", "6k", 0.3874, 0, 0.752]], "relaxed_in": "r²SCAN", "before_relaxation": {"source": "a guess, made by putting other elements into another crystal's structure, and relaxing or resizing it with learned potentials", "space_group": "P-31m", "cell": {"a": 8.219, "c": 5.536}, "sites": [["Ti", "2c", "1/3", "2/3", 0], ["Ti", "2d", "1/3", "2/3", 0.5], ["Ti", "6k", 0.2698, 0, 0.274], ["Sb", "1a", 0, 0, 0], ["Sb", "6k", 0.3879, 0, 0.7542]]}}, "values": {"formation_energy_eV_per_atom": -0.566, "energy_above_hull_meV_per_atom": 0, "cohesive_energy_eV_per_atom": 4.37, "band_gap_eV": 0.0, "states_at_fermi_level_per_eV_per_atom": 0.7, "unenhanced_sommerfeld_coefficient_mJ_per_K2_per_mol_of_atoms": 1.66, "density_g_per_cm3": 6.88, "volume_Å3_per_atom": 18.9, "magnetic_order": "none", "formation_energy_with_spin_orbit_eV_per_atom": -0.565, "band_gap_with_spin_orbit_eV": 0.0, "states_at_fermi_level_with_spin_orbit_per_eV_per_atom": 0.69, "dimensions_of_bonding": 3, "is_polar": false, "nearest_neighbours_Å": {"Ti–Sb": 2.67, "Ti–Ti": 2.77}, "neighbours": {"Ti1": "8 Ti (2 at 2.77 and 6 at 3.38 Å) and 6 Sb at 2.88 Å", "Ti2": "8 Ti (2 at 2.77 and 6 at 3.28 Å) and 6 Sb at 2.89 Å", "Ti3": "6 Sb at 2.67 to 3.05 Å and 6 Ti (2 at 3.28, 2 at 3.34 and 2 at 3.38 Å)", "Sb1": "6 Ti at 2.67 Å [octahedron]", "Sb2": "9 Ti at 2.81 to 3.05 Å and 2 Sb at 3.31 and 3.35 Å"}, "lowest_mixture_of_other_formulas": [{"formula": "Ti5Sb3", "space_group": "Pnma", "share_of_atoms": 0.706, "formation_energy_eV_per_atom": -0.562, "structure_is_from": "the Materials Project"}, {"formula": "TiSb", "space_group": "P6_3/mmc", "share_of_atoms": 0.294, "formation_energy_eV_per_atom": -0.567, "structure_is_from": "the Materials Project"}], "energy_above_that_mixture_meV_per_atom": -3}, "notes_on_the_results": {"notes": ["The relaxed crystal is itself among the listed phases, one built by analogy with a form of Ti₁₀GeSb₆.", "No lower state came from starting with parallel or opposed spins. The first, coarse run had moments, which died in the relaxation."]}, "run_times": {"relaxation_and_ground_state": ["The learned potential PET-MAD, first guess at the structure, which DFT may not use (17 atoms): 15 s on 4 vCPUs (AMD EPYC).", "r²SCAN single point, 4 runs (17 atoms): from 16 s (192 k-points, light settings) to 27 s (36 k-points, spin-polarised) on 4 vCPUs (AMD EPYC), summing to 79 s.", "r²SCAN single point, 9 runs: from 11 s (17 atoms, 175 k-points, spin-polarised, light settings) to 55 s (34 atoms, 96 k-points, spin-polarised, light settings) on 16 vCPUs (AMD EPYC), summing to 3.6 min.", "r²SCAN relaxation, 2 runs (17 atoms, 175 k-points, spin-polarised, 5 steps): 28 to 31 s each on 16 vCPUs (AMD EPYC).", "r²SCAN single point with band energies (17 atoms, 175 k-points, bands at 95 k-points): 16 s on 16 vCPUs (AMD EPYC).", "r²SCAN single point with density of states (17 atoms, 81 k-points, 648-point k-mesh for the density of states): 10 s on 16 vCPUs (AMD EPYC).", "r²SCAN+SOC single point with density of states (17 atoms, 81 k-points, 648-point k-mesh for the density of states): 54 s on 16 vCPUs (AMD EPYC).", "Together these used 1.7 vCPU-hours."]}}